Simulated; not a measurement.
{"formula": "Rb3Nb2AsSe11", "space_group": "Cc", "property": "the band gap in LAK, TASK, mTASK or HLE17, semilocal stand-ins for a hybrid", "method": {"name": "a meta-GGA made for gaps, starting from the crystal as relaxed in r²SCAN+rVV10", "program": "VASP 6.6.1", "settings": {"functional": "HLE17"}, "run_in": "HLE17", "in_general": "Each meta-GGA is self-consistent on the ground state's structure and magnetic order, without spin–orbit coupling. Against measured gaps, our mean signed errors for s–p semiconductors and for insulators over 4.5 eV were: TASK +0.1 and −0.5 eV, mTASK +0.4 and +0.5, LAK −0.2 and −2.4, HLE17 −0.3 and −1.7, and r²SCAN −0.6 and −2.5. All were low for oxides with empty d shells, and TASK averaged −0.7 in oxides and fluorides. VASP gives the levels, and our own scripts find the band edges. Any check in GPAW calls Libxc through a wrapper of our own for LAK and HLE17, and makes some of its PAW files afresh.", "caveats": ["HLE17's authors scaled its exchange and correlation empirically, partly to match semiconductors' measured band gaps, and this crystal may have been among those used."]}, "structure": {"cell": {"a": 15.099, "b": 13.216, "c": 10.045, "beta": 99.97}, "sites": [["Rb", "4a", 0, 0.0676, 0], ["Rb", "4a", 0.1114, 0.4211, 0.7562], ["Rb", "4a", 0.2482, 0.0783, 0.6703], ["Nb", "4a", 0.1993, 0.2283, 0.2735], ["Nb", "4a", 0.3822, 0.2957, 0.0871], ["As", "4a", 0.4641, 0.1577, 0.8219], ["Se", "4a", 0.0334, 0.168, 0.6738], ["Se", "4a", 0.0882, 0.3101, 0.0775], ["Se", "4a", 0.1176, 0.343, 0.4311], ["Se", "4a", 0.1298, 0.0792, 0.3315], ["Se", "4a", 0.2028, 0.2056, 0.0145], ["Se", "4a", 0.296, 0.4635, 0.0263], ["Se", "4a", 0.3052, 0.4059, 0.2493], ["Se", "4a", 0.3307, 0.2514, 0.4792], ["Se", "4a", 0.3679, 0.1613, 0.2927], ["Se", "4a", 0.3948, 0.3198, 0.8294], ["Se", "4a", 0.3943, 0.1, 0.0102]], "relaxed_in": "r²SCAN+rVV10", "starting_structure": "a measured one from the Crystallography Open Database"}, "values": {"band_gap_in_HLE17_in_eV": 1.45, "excess_of_the_least_direct_gap_over_the_band_gap_in_HLE17_in_eV": 0.03}, "notes_on_the_results": {"notes": ["Band gap in HLE17, by VASP, on the structure that r²SCAN+rVV10 gave: 1.45 eV, indirect, from a point near k = (0.31, 0.03, 0.26) to a point near k = (0.78, 0.07, −0.58). At their nearest, the two edges' k-points lie 0.24 Å⁻¹ apart. The least direct gap is 1.48 eV, at a point near k = (0.44, 0.07, 0.33). Here k is in the reciprocal axes of the conventional cell.", "Band gap in r²SCAN+rVV10 itself, by our DFT code in the ground state: 1.43 eV, indirect, from Γ to a point near k = (0.88, 0.06, −0.54)."]}, "run_times": {"this_calculation": ["VASP, HLE17 ground state and band-edge search (34 atoms, 12 k-points): 55 min on 16 vCPUs (Intel Xeon)."]}}